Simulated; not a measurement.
{"formula": "HgCl2", "space_group": "Pnma", "property": "relaxed structure and ground state", "method": {"name": "B3LYP", "program": "dft", "in_general": "The crystal is relaxed with density functional theory in a plane-wave PAW code, using B3LYP, a hybrid functional that was fitted to molecules, with a fifth of exact exchange, with spin. DFT starts from a learned potential's guess (PET-MAD or PET-OMat) where that lies near the starting structure, and from the starting structure too where the guess goes far. A few collinear magnetic orders are tried wherever a moment survives, and the relaxation keeps the starting symmetry unless such an order lowers it. All this is at 0 K, for perfectly ordered crystals, without zero-point energy, spin–orbit coupling, a Hubbard U or long-range dispersion forces. Here r²SCAN relaxes each crystal first and searches its magnetic orders. B3LYP then relaxes it again on a coarser k-mesh, and its energy is corrected to the usual mesh by the change that r²SCAN shows between the two. In HSE06, where we tested it, that leaves an error of about 2 meV per atom in an insulator, and up to 20 in a metal. Where both functionals give a crystal no moments and a gap of over 0.15 eV, and r²SCAN shows that the coarser mesh displaces its structure, that is corrected in the same way."}, "caution": "Some of these results are doubtful; see the notes after them.", "values": {"volume_Å3_per_atom": 37.85, "density_g_per_cm3": 3.97, "formation_energy_eV_per_atom": -0.659, "band_gap_eV": 4.73, "least_direct_gap_eV": 4.73, "magnetic_order": "none"}, "structure": {"cell": {"a": 15.237, "b": 6.901, "c": 4.319}, "sites": [["Hg", "4c", 0.1596, 0.25, 0.0618], ["Cl", "4c", 0.2809, 0.25, 0.3888], ["Cl", "4c", 0.5432, 0.25, 0.7787]], "relaxed_in": "B3LYP", "starting_structure": "a measured one from the Crystallography Open Database", "before_relaxation": {"space_group": "Pnma", "cell": {"a": 12.735, "b": 5.963, "c": 4.325}, "sites": [["Hg", "4c", 0.126, 0.25, 0.05], ["Cl", "4c", 0.255, 0.25, 0.406], ["Cl", "4c", 0.496, 0.25, 0.806]]}}, "measured": ["Measured at an unlisted temperature: a = 12.735 Å, b = 5.963 Å and c = 4.325 Å (Wyckoff, Crystal Structures, volume 1, 1963; COD 9009212). The relaxed volume is 38.3% larger. In the measured cell, the relaxed fractional coordinates put the farthest atom 0.61 Å from its measured place. One Hg atom's 2 nearest Cl in the measured crystal lie at a mean of 2.26 Å, and in the relaxed one the same atoms lie at a mean of 2.32 Å. Either the calculation or the measurement may be at fault, since published coordinates are often much less sure than the cell."], "notes_on_the_results": {"notes": ["Relaxed HgCl₂: space group Pnma, 12 atoms in the primitive cell, 37.85 Å³ per atom, 3.97 g/cm³", "Neighbours: Hg has 2 Cl at 2.30 and 2.33 Å (178° apart) [2 more Cl at 3.36 to 3.44 Å]. Cl1 has 1 Hg at 2.33 Å. Cl2 has 1 Hg at 2.30 Å.", "The strongest bonds, judged by their lengths, form separate HgCl₂ groups, and the shortest contact between those is Hg–Cl at 3.36 Å.", "DFT ends in this structure both from the starting structure and from a learned potential's guess. Those two relaxations were in r²SCAN, from whose result B3LYP went on.", "Formation energy: −0.659 eV per atom, from solid Hg (space group R-3m) and Cl₂ molecules.", "Magnetism: no moments.", "r²SCAN had relaxed the crystal to 28.16 Å³ per atom.", "Band gap (B3LYP): 4.73 eV, direct, at Γ. On this structure r²SCAN's gap is 3.54 eV, and direct."], "on_the_method": {"caveats": ["Its layers, chains or molecules are all but unbound in this functional, so its volume probably depends on where the relaxation stopped."]}}, "run_times": {"this_calculation": ["r²SCAN single point, 4 runs (12 atoms): from 6 s (8 k-points) to 34 s (24 k-points, spin-polarised) on 4 vCPUs (Intel Xeon), summing to 90 s.", "r²SCAN relaxation, 3 runs (12 atoms, 24 k-points): from 22 s (6 steps) to 2.0 min (13 steps) on 4 vCPUs, summing to 3.0 min.", "r²SCAN relaxation (12 atoms, 120 k-points, 2 steps): 7 s on 16 vCPUs (AMD EPYC).", "B3LYP relaxation, 2 runs (12 atoms): 44 s (8 k-points, 2 steps) and 6.1 min (12 k-points, 20 steps) on 16 vCPUs (AMD EPYC).", "r²SCAN single point with band energies (12 atoms, 24 k-points, bands at 44 k-points): 5 s on 16 vCPUs (AMD EPYC).", "r²SCAN single point with band energies (12 atoms, 24 k-points, bands at 4 k-points): 10 s on 4 vCPUs (Intel Xeon).", "B3LYP single point with band energies (12 atoms, 18 k-points, bands at 1 k-point): 39 s on 16 vCPUs (AMD EPYC).", "Together these used 2.4 vCPU-hours."]}}